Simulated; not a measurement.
{"formula": "Nb2O5", "space_group": "C2", "property": "Seebeck coefficient against doping and temperature", "of": {"carriers": "electrons"}, "method": {"name": "Boltzmann equation at a constant relaxation time, on r²SCAN's bands with spin–orbit coupling", "program": "The DFT code and BoltzTraP2 26.3.1"}, "notes": ["BoltzTraP2 interpolated the bands from 432 k-points that symmetry leaves distinct, and misses further points near the edges by about 1 meV.", "Each mass is that of one parabolic band with as many electrons and the same conductivity or Seebeck coefficient.", "The values without an axis are for grains of all orientations side by side. In so low a symmetry the axes are the conductivity's principal ones, which are found anew at each doping and temperature.", "While one sign of carrier conducts, the coefficient depends on how the relaxation time changes with energy, and not on its length. The second set of values has scattering in proportion to the density of states, which in doped crystals missed measurements by more, nearly always falling short, and sometimes had the wrong sign.", "Doping only moves the Fermi level in the static crystal's bands, which is crude at 10²¹ per cm³. Phonon drag and polarons are left out, and whether the crystal can be so doped or so heated isn't calculated.", "The remaining notes are on the crystal's structure and ground state.", "The gap in r²SCAN is typically 20 to 30% too narrow, by our tests."], "caution": "Some of these results are doubtful; see the notes after them.", "structure": {"cell": {"a": 6.089, "b": 5.152, "c": 5.763, "beta": 118.44}, "sites": [["Nb", "4c", 0.1908, 0, 0.7944], ["O", "2a", 0, 0.2421, 0], ["O", "4c", 0.0765, 0.6739, 0.8529], ["O", "4c", 0.1758, 0.0224, 0.4633]], "relaxed_in": "r²SCAN", "starting_structure": "a calculated one from the Materials Project"}, "values": {"net_doping_per_cm3": [1e+18, 1e+19, 1e+20, 1e+21], "seebeck_coefficient_microvolt_per_K": {"300 K": [-585, -388, -200, -68], "600 K": [-686, -488, -294, -130], "900 K": [-749, -551, -355, -176]}, "seebeck_coefficient_with_scattering_by_density_of_states_microvolt_per_K": {"300 K": [-529, -333, -149, -22], "600 K": [-618, -420, -226, -60], "900 K": [-673, -475, -279, -101]}, "seebeck_coefficient_by_axis_microvolt_per_K": {"best conducting": {"300 K": [-584, -387, -199, -66], "600 K": [-682, -484, -289, -125], "900 K": [-742, -544, -348, -169]}, "second": {"300 K": [-588, -391, -203, -73], "600 K": [-692, -494, -300, -136], "900 K": [-754, -556, -360, -179]}, "third": {"300 K": [-583, -386, -196, -61], "600 K": [-685, -487, -293, -132], "900 K": [-757, -559, -363, -187]}}, "conductivity_over_relaxation_time_1e18_per_ohm_m_s": {"300 K": [0.023, 0.23, 2.3, 19], "600 K": [0.02, 0.2, 2.0, 18], "900 K": [0.018, 0.18, 1.7, 16]}, "conductivity_over_relaxation_time_by_axis_1e18_per_ohm_m_s": {"best conducting": {"300 K": [0.033, 0.33, 3.3, 27], "600 K": [0.029, 0.29, 2.9, 24], "900 K": [0.024, 0.24, 2.4, 21]}, "second": {"300 K": [0.024, 0.24, 2.4, 21], "600 K": [0.022, 0.22, 2.2, 20], "900 K": [0.019, 0.19, 1.9, 18]}, "third": {"300 K": [0.012, 0.12, 1.2, 9.1], "600 K": [0.01, 0.1, 1.0, 8.5], "900 K": [0.0091, 0.091, 0.9, 8.0]}}, "fermi_level_above_the_conduction_band_bottom_eV": {"300 K": [-0.11, -0.05, 0.02, 0.15], "600 K": [-0.28, -0.16, -0.04, 0.13], "900 K": [-0.48, -0.3, -0.12, 0.09]}, "conductivity_mass_in_electron_masses": {"300 K": [1.2, 1.2, 1.2, 1.5], "600 K": [1.4, 1.4, 1.4, 1.6], "900 K": [1.6, 1.6, 1.6, 1.8]}, "seebeck_mass_in_electron_masses": {"300 K": [2.0, 2.0, 2.1, 2.3], "600 K": [2.2, 2.2, 2.2, 2.5], "900 K": [2.4, 2.4, 2.4, 2.6]}, "highest_power_factor_over_relaxation_time_1e10_W_per_m_K2_s": {"300 K": 10, "600 K": 30, "900 K": 48}, "doping_at_that_power_factor_per_cm3": {"300 K": 3e+20, "600 K": 1e+21, "900 K": 1e+21}, "seebeck_coefficient_at_that_power_factor_microvolt_per_K": {"300 K": -133, "600 K": -130, "900 K": -176}, "gap_of_these_bands_eV": 2.31}, "ground_state": {"method": "r²SCAN", "program": "dft", "energy_above_hull_meV_per_atom": 354, "magnetic_order": "none"}, "notes_on_the_results": {"notes": ["The bands have a gap of 2.31 eV, against a gap of 2.31 eV without spin–orbit coupling.", "Within 0.3 eV of their bottom, the conduction bands have minima at the zone-boundary point k = (0.5, 0.5, 0) (2 valleys). Here k is in the reciprocal axes of the conventional cell. Valleys with a barrier of under 15 meV between them count as one.", "The highest power factor is sought among the dopings of 10¹⁷ to 10²¹ per cm³ that give the coefficient the carriers' own sign, and leave the Fermi level within 0.5 eV of the gap. At 600 and 900 K it is still rising at one of those limits.", "The remaining notes are on the crystal's structure and ground state.", "The crystal lies 354 meV per atom above another structure of this formula, a measured one (COD 1528678) in space group C2/c."], "on_the_method": {"known_error": "In our only tests with gaps over 1 eV in r²SCAN, on three oxides and TiCoSb, whose gaps reach 2.2 eV, it fell short of all 14 measured coefficients, typically by a third."}}, "run_times": {"this_property": ["r²SCAN+SOC single point with band energies, 3 runs (7 atoms, 120 k-points): from 7 s (bands at 32 k-points) to 17 s (bands at 296 k-points) on 16 vCPUs (AMD EPYC), summing to 33 s.", "BoltzTraP2, band interpolation and Boltzmann transport (7 atoms, 12 bands, 432 irreducible k-points): 11 s on 4 vCPUs (AMD EPYC).", "BoltzTraP2, band interpolation and search for valleys (7 atoms, 12 bands, 432 irreducible k-points): 7 s on 4 vCPUs (AMD EPYC).", "Together these used 10 vCPU-minutes."]}}